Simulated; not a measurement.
{"formula": "V2O2F3", "space_group": "P-1", "property": "effective masses", "method": {"name": "r²SCAN+U without spin–orbit coupling or phonons, as the bare bands' conductivity masses, averaged over each edge's carriers at 300 K", "program": "The DFT code and BoltzTraP2 26.3.1"}, "notes": ["A carrier's mass is the harmonic mean over directions.", "The distance to the next band is the least at one k-point, among the states within 0.1 eV of the edge.", "A density-of-states mass is that of one band with both spins which would hold as many carriers.", "The moments are held in their order, which a real crystal may have lost at 300 K. Another order, even of nearly the same energy, can halve or double a heavy mass.", "These masses can depend strongly on the U, and with the same U two codes differed by a quarter in one of our tests. Real carriers in such a crystal may hop as small polarons, which are left out.", "Coordinates of k are in the reciprocal axes of the conventional cell.", "The remaining notes are on the crystal's structure and ground state.", "In our tests on five chlorides and bromides, the gap in r²SCAN with a U was up to 1.5 eV too narrow. We have tested no fluoride, whose gap may be several eV too narrow.", "r²SCAN+U can choose the wrong magnetic order, or give one to a crystal that really has none.", "With a U, an order of the d orbitals can distort a crystal far more than it really does."], "caution": "Some of these results are doubtful; see the notes after them.", "structure": {"cell": {"a": 4.674, "b": 5.355, "c": 6.579, "alpha": 102.29, "beta": 109.56, "gamma": 90.17}, "sites": [["V", "2i", 0.0643, 0.2159, 0.1902], ["V", "2i", 0.3929, 0.2809, 0.7957], ["O", "2i", 0.1298, 0.1216, 0.9091], ["O", "2i", 0.2635, 0.6239, 0.9031], ["F", "2i", 0.0907, 0.241, 0.4927], ["F", "2i", 0.3359, 0.5304, 0.2997], ["F", "2i", 0.4531, 0.0405, 0.2932]], "relaxed_in": "r²SCAN+U (U = 1 eV on V)", "starting_structure": "a guess, made by putting other elements into another crystal's structure, and relaxing or resizing it with learned potentials"}, "values": {"electron_mass_mₑ": 3.8, "electron_masses_by_direction_mₑ": {"at 16° from [1−10]": 1.8, "at 25° from [110]": 5.3, "at 6° from the normal to the ab plane": 21}, "electron_density_of_states_mass_mₑ": 6.6, "effective_density_of_conduction_states_at_300_K_per_cm3": 4.2e+20, "conduction_bottom_at": "near k = (0.13, 0, −0.42)", "distance_to_the_next_conduction_band_of_its_spin_eV": 0.0, "distance_to_the_conduction_bottom_of_the_other_spin_eV": 1.15, "hole_mass_mₑ": 4.0, "hole_masses_by_direction_mₑ": {"at 21° from [1−10]": 2.3, "at 6° from [10−1]": 4.3, "at 18° from [111]": 11}, "hole_density_of_states_mass_mₑ": 2.8, "effective_density_of_valence_states_at_300_K_per_cm3": 1.1e+20, "valence_top_at": "zone-boundary point k = (0.5, 0, −0.5)", "distance_to_the_next_valence_band_of_its_spin_eV": 0.07, "distance_to_the_valence_top_of_the_other_spin_eV": 2.12}, "ground_state": {"method": "r²SCAN+U", "program": "dft", "energy_above_hull_meV_per_atom": 8, "magnetic_order": "ferromagnetic"}, "notes_on_the_results": {"notes": ["HSE06 puts the conduction bottom at Γ, so the electrons' masses may differ from these.", "The gap of these bands, 0.63 eV, is well under HSE06's, 2.04, but HSE06 can overstate the gaps of such compounds, so either may be the nearer.", "The remaining notes are on the crystal's structure and ground state.", "The crystal's relaxation began in space group C2/c with 14 atoms in the primitive cell, and didn't keep that symmetry."], "on_the_method": {"known_error": "We have no test on magnets or on bands as narrow as its electrons' and holes', whose masses depend strongly on the functional and the U, and whose real carriers often hop as small polarons."}}, "run_times": {"this_property": ["r²SCAN+U single point with band energies, 6 runs (14 atoms, 288 k-points, spin-polarised): from 27 s (bands at 1 k-point) to 59 s (bands at 267 k-points) on 16 vCPUs (AMD EPYC), summing to 5.2 min.", "BoltzTraP2, band interpolation and Boltzmann transport (14 atoms, 7 bands, 727 irreducible k-points): 14 s on 4 vCPUs (Intel Xeon).", "Together these used 83 vCPU-minutes."]}}